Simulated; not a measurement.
{"formula": "BaIr2Ga2B", "space_group": "P4/mmm", "property": "orbital make-up of the electronic states", "method": {"name": "r²SCAN, with Löwdin's projections of the states", "program": "our DFT code", "known_error": "In our tests on 61 crystals, our DFT code and VASP agreed within 0.05 eV on a centre and 1 point on a share nine times in ten, but another choice of orbitals often changes a share by 10 to 60% of itself, and typically moves a centre by 0.1 eV, or by 0.3 for an early metal's d and 0.7 for a metal's p."}, "notes": ["Our DFT code projects the states on free atoms' orbitals, made orthogonal by Löwdin's method, and our own script averages over energy, so counts and shares are approximate.", "A shell's centre is the mean energy of the middle 80% of its filled states, over all its element's atoms, and its marks are the means around their 10% and 90% points. Its count includes its share of the bonds, so a formally empty shell has one too.", "Energies are from the Fermi level, and states are counted down to −12 eV, or −17 for Ba 5p, Ga 4s, Ga 4p and B 2p. A shell may have gaps between its marks, so its centre is a mean and needn't be a level. Weight in a distant band can pull a mark far out, and the centre too.", "Densities of states are of both spins, and are converged to about 5%, except beside narrow peaks and in dips. Those at the Fermi level are averaged over about 0.1 eV, so beside a steep edge they take in its tail.", "The rest of the states lies in shells that aren't named, such as most elements' outer s, or in no orbital, as between the atoms. Most metals' empty p shells aren't projected on, so their neighbours' counts and shares take in part of that weight.", "The empty d shell of Ba is projected on for the shares, and not for the counts.", "The d shell of Ba is wide enough to take in part of the neighbours' states, so its weight at the Fermi level can be too high.", "These states are calculated without spin–orbit coupling, which would split Ba 5p and Ir 5d."], "structure": {"cell": {"a": 4.175, "c": 6.298}, "sites": [["Ba", "1a", 0, 0, 0], ["Ir", "2e", 0, 0.5, 0.5], ["Ga", "2h", 0.5, 0.5, 0.2479], ["B", "1b", 0, 0, 0.5]], "relaxed_in": "r²SCAN", "starting_structure": "a calculated one from the Alexandria database"}, "values": {"filled_shells": {"Ba 5p": {"electrons_per_atom": 5.9, "centre_eV": -13.96, "lower_mark_eV": -14.3, "upper_mark_eV": -12.2}, "Ir 5d": {"electrons_per_atom": 7.9, "centre_eV": -4.13, "lower_mark_eV": -7.2, "upper_mark_eV": -2.1}, "Ga 4s": {"electrons_per_atom": 1.4, "centre_eV": -6.98, "lower_mark_eV": -9.5, "upper_mark_eV": -2.5}, "Ga 4p": {"electrons_per_atom": 2.3, "centre_eV": -3.6, "lower_mark_eV": -9.4, "upper_mark_eV": -0.9}, "B 2p": {"electrons_per_atom": 2.4, "centre_eV": -5.41, "lower_mark_eV": -8.7, "upper_mark_eV": -2.6}}, "states_at_the_fermi_level_per_eV_per_atom": 0.41, "mean_states_per_eV_per_atom_in_ranges_from_the_fermi_level": {"−1.5 to 0 eV": 0.25, "−0.3 to 0 eV": 0.27, "0 to 0.3 eV": 0.93, "0 to 1.5 eV": 0.62}, "shares_at_the_fermi_level_percent": {"Ir 5d": 45, "Ga 4p": 20, "Ba 5d": 13, "Ga 4s": 8, "B 2p": 6, "the rest": 8}, "states_at_the_fermi_level_per_eV_per_atom_of_its_element": {"Ba 5d": 0.32, "Ir 5d": 0.55, "Ga 4s": 0.098, "Ga 4p": 0.25, "B 2p": 0.16}}, "ground_state": {"method": "r²SCAN", "program": "our DFT code", "energy_above_hull_meV_per_atom": 82, "magnetic_order": "none"}, "notes_on_the_results": {"notes": ["Within 1.5 eV of the Fermi level the density of states, per eV and atom and averaged over about 0.1 eV, is highest (1.12) at +0.20 eV. It stays above half of that from +0.03 to +0.88 eV. Within 1.5 eV of the Fermi level it is lowest (0.11) at −0.65 eV."]}, "run_times": {"this_property": ["Our DFT code, r²SCAN single point with density of states, 2 runs (6 atoms, 486 k-points, 2,816-point k-mesh for the density of states): 43 to 62 s each on 4 vCPUs (Intel Xeon).", "Of these, the runs added for the analysis of the shells (methods run: r²SCAN) used 2.9 vCPU-minutes.", "Of these, the runs added for the analysis of the Fermi level (methods run: r²SCAN) used 4.1 vCPU-minutes.", "A calculation may also rest on runs that weren't added for it."]}}